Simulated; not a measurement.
{"formula": "LiNbRhIn", "space_group": "F-43m", "property": "spin–orbit splittings at the band edges", "method": {"name": "r²SCAN with spin–orbit coupling", "program": "dft", "known_error": "In our tests on 11 semiconductors with no atom heavier than tellurium, r²SCAN's split-off energies were typically 5% under the measured ones (in Carrier and Wei, arXiv:cond-mat/0403409), while its gaps are usually too narrow, and its spin splittings have had only one test against measurement (Sakano et al., arXiv:1205.3005)."}, "notes": ["The bands, and so the gap, were made self-consistent with spin–orbit coupling, with no atom moved.", "The remaining notes are on the crystal's structure and ground state.", "In an intermetallic compound, boride, carbide or silicide of a transition metal, the gap in r²SCAN can be too wide as well as too narrow."], "values": {"r²SCAN_gap_without_the_coupling_eV": 0.74, "r²SCAN_gap_with_the_coupling_eV": 0.73, "valence_top_at": "W", "conduction_bottom_at": "X", "valence_spin_splitting_meV": 30, "conduction_spin_splitting_meV": 0, "conduction_spin_splitting_coefficient_α_eV_Å": 0.07}, "structure": {"cell": {"a": 6.312}, "sites": [["Li", "4a", 0, 0, 0], ["Nb", "4c", 0.25, 0.25, 0.25], ["Rh", "4b", 0.5, 0.5, 0.5], ["In", "4d", 0.75, 0.75, 0.75]], "relaxed_in": "r²SCAN", "starting_structure": "a calculated one from the Open Quantum Materials Database"}, "ground_state": {"method": "r²SCAN", "program": "dft", "energy_above_hull_meV_per_atom": 0, "magnetic_order": "none"}, "notes_on_the_results": {"notes": ["Without the coupling, neither edge is a threefold level that lies clear of the other bands, so no split-off energy is given.", "Spins at the valence edge: the band's two branches lie 30 meV apart. The edge is a valley away from the k-points at which time reversal makes them meet, so it has no linear coefficient. Of such points the band comes nearest to the edge at L, 313 meV lower, near which its branches part by 2αk, with α of 0.07 eV Å along [1 1 1] and next to nothing across it.", "Spins at the conduction edge: the band's two branches lie within 1 meV of each other. Near X they part by 2αk, with a linear coefficient α of 0.07 eV Å across [1 0 0] and next to nothing along it. The spins turn the opposite way to k as k goes round the point, in Dresselhaus's pattern. Their component along any one axis makes up at most 50% of their squared length, with each direction of k weighted by its splitting squared. The points that are equivalent to it, or nearly, have other axes, and over them all the share is 33%. Rashba's pattern makes up 0% of the spins' squared length, with the same weights."]}, "run_times": {"this_property": ["r²SCAN+SOC single point with band energies (4 atoms, 6×6×6 k-mesh, with a search for the band edges over many further k-points): 8 s on 4 vCPUs (AMD EPYC)."]}}